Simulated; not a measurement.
{"material": "amorphous W₅₀B₄₀Ti₁₀", "nominal_atomic_percent": {"B": 40.0, "Ti": 10.0, "W": 50.0}, "how_its_cells_were_made": "The learned potential PET-MAD-S 1.6 cooled 6 melts of about 100 atoms (starting temperature 4400 to 4500 K) at 120 K/ps, with its pressure corrected to DFT's, to 45% of their starting temperature, and then to 300 K in a few ps. VASP, in r²SCAN at one k-point, without spin, then relaxed each glass's atoms and volume at 0 K. So fast a quench leaves more disorder than a real glass has, and the composition may really crystallise or unmix.", "cell": "Number 1 of 6. One cell's values scatter about the glass's.", "atoms_in_the_cell": {"B": 40, "Ti": 10, "W": 50}, "structure": {"method": "A learned potential's quench, relaxed in r²SCAN by VASP.", "cubic_cell_side_angstrom": 10.682, "positions_angstrom": {"B": [[8.21, 9.43, 9.74], [10.55, 4.62, 2.01], [5.66, 9.18, 1.7], [6.58, 6.6, 5.09], [7.22, 10.34, 3.44], [6.31, 5.84, 0.3], [8.89, 3.47, 6.2], [7.52, 2.1, 8.95], [1.85, 10.5, 5.83], [4.81, 2.68, 1.72], [4.02, 7.34, 7.23], [4.09, 9.92, 1.17], [0.73, 0.18, 7.12], [8.74, 4.25, 2.85], [5.05, 1.34, 6.6], [6.85, 8.66, 8.83], [6.34, 6.47, 1.91], [1.6, 7.45, 2.05], [5.33, 8.49, 9.65], [1.6, 8.03, 3.77], [1.04, 9.03, 9.43], [0.22, 6.48, 1.43], [10.36, 10.44, 1.89], [8.7, 9.91, 6.12], [2.7, 6.65, 3.25], [1.85, 4.82, 7.21], [9.47, 1.22, 1.82], [5.31, 4.33, 8.21], [0.43, 0.89, 5.45], [8.15, 2.29, 5.14], [9.32, 7.11, 7.01], [8.7, 8.91, 4.66], [1.58, 4.21, 5.51], [5.7, 9.67, 3.99], [3.08, 0.36, 2.49], [3.11, 3.24, 1.31], [2.44, 8.93, 5.07], [0.56, 4.6, 8.29], [4.33, 4.23, 2.21], [0.02, 2.54, 10.2]], "Ti": [[5.15, 2.87, 4.32], [1.79, 9.69, 1.06], [10.03, 8.37, 0.09], [5.03, 5.43, 6.14], [10.32, 3.15, 4.26], [7.7, 5.39, 7.07], [1.07, 2.02, 1.48], [5.75, 6.58, 8.81], [2.16, 3.31, 9.45], [5.02, 9.68, 7.65]], "W": [[3.6, 1.33, 0.28], [0.13, 8.23, 5.62], [9.34, 1.25, 6.77], [2.32, 5.33, 1.37], [2.2, 8.84, 7.43], [8.83, 6.64, 4.72], [7.71, 2.03, 3.0], [7.07, 7.97, 0.39], [0.56, 5.92, 3.67], [9.85, 9.32, 8.05], [8.05, 10.17, 1.5], [3.36, 9.45, 9.72], [4.63, 4.31, 10.55], [9.39, 3.41, 8.53], [7.44, 8.2, 6.55], [1.27, 10.38, 3.67], [8.64, 6.12, 1.61], [6.55, 4.27, 1.95], [6.75, 0.45, 5.4], [5.98, 10.38, 10.42], [4.86, 6.05, 3.49], [3.77, 8.77, 3.08], [0.5, 6.86, 8.23], [2.97, 0.98, 7.56], [2.25, 2.01, 4.68], [6.59, 2.06, 0.47], [9.15, 3.22, 0.98], [7.24, 4.24, 9.66], [3.94, 0.08, 5.01], [7.37, 4.49, 4.57], [0.91, 2.68, 7.0], [3.67, 3.37, 6.74], [7.01, 8.02, 3.32], [6.76, 2.81, 6.94], [9.34, 0.27, 4.12], [4.4, 7.34, 0.64], [10.1, 8.35, 2.83], [1.85, 7.23, 10.4], [2.75, 4.3, 3.71], [10.37, 5.18, 6.25], [5.36, 0.64, 2.51], [8.49, 6.9, 9.14], [9.07, 0.89, 10.06], [7.35, 0.09, 8.01], [5.09, 2.03, 8.84], [4.93, 8.17, 5.46], [3.28, 5.87, 8.55], [0.96, 0.63, 9.34], [10.55, 5.09, 10.37], [2.47, 6.48, 5.7]]}}, "density": {"method": "The volume that VASP's r²SCAN gave after the learned potential's quench.", "known_error": "Against 31 measured amorphous metals it was 3% high on average, and its root-mean-square error in a change was 9%.", "g_per_cm3": 13.8}, "resistivity": {"method": "Calculated by the Kubo–Greenwood formula, in r²SCAN without spin, by our plane-wave PAW DFT code, at 500 eV on a shifted 3×3×3 mesh. The formula's delta function is broadened to a half-width of 0.1 eV at 1/e of its height. The conductivity is averaged over the axes. The structure is VASP's relaxed one, with no thermal motion, so the temperature enters only by the Fermi function. Spin–orbit coupling, localisation beyond the cell, and a real sample's impurities, voids and surfaces are left out.", "known_error": "It narrowly missed our bar on 93 measured amorphous metals with under 40% of Mn, Fe and Co. It was about 10% low on average, and the root-mean-square error of the logarithm was 26% (32% among films), against 53% for one constant. By a split made afterwards, the 71 that are based on transition metals give 21% against 28%, with 83% of clearly different pairs in the right order, where our bar is 85%. All ten that measure over 300 µΩ cm came out at 0.4 to 0.7 of that. Only one of the 93 held nitrogen, and none was a boride or phosphide of an early transition metal.", "at_300_k_microohm_cm": 175.0, "at_other_broadenings_microohm_cm": {"0.05 eV": 189.0, "0.2 eV": 165.0, "0.4 eV": 163.0}, "notes_on_the_results": {"cautions": ["Among the checked alloys that were calculated at 100 to 200 µΩ cm, one constant did as well as this method (22%), so a small difference from another such alloy may not be real."]}}, "density_of_states": {"method": "Our sums over the same levels, in r²SCAN without spin, by our plane-wave PAW DFT code, each broadened by exp(−x²/s²) with s = 0.15 eV, and counting both spins.", "known_error": "It wasn't checked against measurements. A measured Sommerfeld coefficient is larger than the bare one, by the electrons' coupling to vibrations and spins.", "at_the_fermi_level_per_ev_and_atom": 0.42}, "run_times": ["r²SCAN ground state and Kubo–Greenwood sums in our DFT code (100 atoms): 120 s on 16 vCPUs (AMD EPYC)."]}